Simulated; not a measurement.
{"formula": "CaNb2O6", "space_group": "Pbcn", "property": "core-level shift in X-ray photoemission", "of": {"line": "Nb 3d", "reference": "niobium, in space group 229"}, "method": {"name": "r²SCAN without spin–orbit coupling, with a core electron taken out of one atom in a supercell of 144 atoms, and the valence electrons relaxed (ΔSCF). Our own script subtracts the reference crystal's result", "program": "VASP 6.6.1, with our DFT code and pydefect 0.10.1 for a charged supercell's images", "known_error": "In our tests on 16 lines of oxides with a gap, 11 shifts were 0.4 to 1.5 eV above the measured ones, by 1.1 on average, and the others, which were Ti's and those of the narrow-gap Bi₂O₂Se, were up to 0.8 below them."}, "notes": ["The hole leaves the supercell charged. The screening part includes a correction of +0.37 eV for its periodic images, with the electrons' permittivity of 4.2 to 4.7 that our DFT code gives in r²SCAN.", "Counted from the valence band's top, as the known error's measurements of such crystals are too, a shift tells as much of that top as of the atom's charge. Counted from the Fermi level, as most spectra are, the line would lie higher by up to that top's real distance from the conduction band. The top is r²SCAN's, whose error differs between kinds of state, so a small shift between two crystals with unlike tops may be the functional's.", "A positive shift is a higher binding energy than the reference's. The initial-state part is from the level's depth in the ground state, and the screening part is positive where the hole is screened less well than in the reference. Satellites, vibrations and surfaces are left out.", "The level's depth is from the crystal's own cell, and the screening part from two runs of the supercell with the same settings, with the hole and without. There the hole's atom is a species of its own, and the others may have softer PAW files.", "The reference was calculated at its measured structure.", "The remaining notes are on the crystal's structure and ground state.", "In a wide-gap oxide of Ti, V, Nb, Ta, Mo or W, the gap in r²SCAN is typically 0 to 15% below the measured edge of absorption, by our tests."], "values": {"binding_energy_from_the_valence_band_top_eV": 204.33, "binding_energy_shift_eV": 2.03, "initial_state_part_eV": 0.1, "screening_part_eV": 1.93, "counted_from": "the valence band's top", "reference_counted_from": "the Fermi level"}, "structure": {"cell": {"a": 15.001, "b": 5.784, "c": 5.218}, "sites": [["Ca", "4c", 0, 0.2221, 0.25], ["Nb", "8d", 0.1651, 0.3138, 0.7009], ["O", "8d", 0.0884, 0.0986, 0.5954], ["O", "8d", 0.0997, 0.4304, 0.9916], ["O", "8d", 0.243, 0.3599, 0.3766]], "relaxed_in": "r²SCAN", "starting_structure": "a measured one from the Crystallography Open Database"}, "ground_state": {"method": "r²SCAN", "program": "our DFT code", "energy_above_hull_meV_per_atom": 0, "magnetic_order": "none"}, "run_times": {"this_property": ["Our DFT code, r²SCAN DFPT permittivity and Born charges with their ground state (36 atoms, 24 k-points, 96-point k-mesh for the field's response in a reduced basis): 5.3 min on 16 vCPUs (AMD EPYC).", "pydefect, image-charge correction: 1 s on 4 vCPUs (AMD EPYC).", "Its runs, timed or not, include those on its reference."]}}